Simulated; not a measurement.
{"formula": "MnPd5As", "space_group": "P4/mmm", "property": "relaxed structure and formation energy", "method": {"name": "r²SCAN", "program": "dft", "known_error": "On magnetic metals in our tests, it missed measured formation enthalpies by 0.08 eV per atom and volumes by 2% on average. Its competing phases and elements may have used any of our builds. Put on one zero, their energies agreed within 0.13 meV per atom in nine of ten, but about one magnetic run in fifty ended in another state."}, "notes": ["A learned potential took the relaxation's first steps, and DFT finished it. No distortion of lower symmetry was looked for, except any that an order of spins or orbitals brings, so the crystal may be unstable against one.", "The hull is built from a list of measured and predicted phases of these elements, in the same method. Most of those were relaxed by a learned potential and then loosely by DFT, which in a few left the potential's cell as it was.", "In our tests the cohesive energies of 22 transition metals missed by 0.4 eV per atom on average, and a compound carries its elements' errors in proportion.", "The states at the Fermi level are averaged over about 0.1 eV.", "A label such as Pd1 counts that element's sites, in the structure's order.", "Our list of phases has no other structure of this formula, so none was compared.", "r²SCAN can give a metal moments that are too large, or that the real one lacks, and can choose the wrong order."], "structure": {"cell": {"a": 3.963, "c": 6.94}, "sites": [["Mn", "1a", 0, 0, 0], ["Pd", "1c", 0.5, 0.5, 0], ["Pd", "4i", 0, 0.5, 0.2822], ["As", "1d", 0.5, 0.5, 0.5]], "relaxed_in": "r²SCAN", "before_relaxation": {"source": "a calculated one, made by putting other elements into a structure from the Materials Project or the Crystallography Open Database and relaxing it with the learned potential PET-OMat", "space_group": "P4/mmm", "cell": {"a": 3.993, "c": 6.984}, "sites": [["Mn", "1a", 0, 0, 0], ["Pd", "1c", 0.5, 0.5, 0], ["Pd", "4i", 0, 0.5, 0.2803], ["As", "1d", 0.5, 0.5, 0.5]]}}, "values": {"formation_energy_eV_per_atom": -0.447, "energy_above_hull_meV_per_atom": 0, "cohesive_energy_eV_per_atom": 4.25, "band_gap_eV": 0.0, "states_at_fermi_level_per_eV_per_atom": 0.24, "unenhanced_sommerfeld_coefficient_mJ_per_K2_per_mol_of_atoms": 0.58, "density_g_per_cm3": 10.09, "volume_Å3_per_atom": 15.57, "magnetic_order": "ferromagnetic", "kind_of_order_is_decided_in_this_method": true, "net_moment_μB_per_formula_unit": 4.59, "dimensions_of_bonding": 3, "is_polar": false, "nearest_neighbours_Å": {"Pd–As": 2.49, "Mn–Pd": 2.79, "Pd–Pd": 2.79}, "neighbours": {"Mn": "12 Pd (8 at 2.79 and 4 at 2.80 Å) [cuboctahedron]", "Pd1": "8 Pd at 2.79 Å and 4 Mn at 2.80 Å [cuboctahedron]", "Pd2": "2 As at 2.49 Å (105° apart), 2 Mn at 2.79 Å and 7 Pd (2 at 2.79, 4 at 2.80 and 1 at 3.02 Å)", "As": "8 Pd at 2.49 Å [AsPd₈ cube]"}, "shortest_distances_of_other_pairs_Å": {"Mn–Mn": 3.96}, "lowest_mixture_of_other_formulas": [{"formula": "Mn2Pd8As", "space_group": "P4/mmm", "share_of_atoms": 0.524, "formation_energy_eV_per_atom": -0.413, "structure_is_by_analogy": true}, {"formula": "MnPd7As2", "space_group": "I4/mmm", "share_of_atoms": 0.476, "formation_energy_eV_per_atom": -0.406, "structure_is_from": "Alexandria"}], "energy_above_that_mixture_meV_per_atom": -37}, "notes_on_the_results": {"notes": ["The formation energy is relative to antiferromagnetic δ-Mn (lower in r²SCAN than its usual form), fcc Pd (ferromagnetic in r²SCAN, unlike the real metal; the moments lower that metal by about 10 meV per Pd atom) and black As (not its usual form).", "The relaxed crystal is itself among the listed phases, one from OQMD."]}, "run_times": {"relaxation_and_ground_state": ["r²SCAN single point, 11 runs (spin-polarised): from 7 s (7 atoms, 96 k-points) to 26 s (7 atoms, 810 k-points) on 4 vCPUs (AMD EPYC), summing to 3.3 min.", "r²SCAN single point, 4 runs (spin-polarised): from 11 s (14 atoms, 192 k-points, light settings) to 44 s (28 atoms, 196 k-points) on 16 vCPUs, summing to 94 s.", "r²SCAN relaxation (7 atoms, 384 k-points, spin-polarised, 7 steps): 27 s on 16 vCPUs (Intel Xeon).", "r²SCAN single point with band energies (7 atoms, 784 k-points, bands at 205 k-points, spin-polarised): 13 s on 16 vCPUs (AMD EPYC).", "Together these used 49 vCPU-minutes."]}}